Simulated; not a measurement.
{"formula": "La2In3Ga", "space_group": "Fmmm", "property": "plasma frequency and Fermi velocity", "method": {"name": "r²SCAN", "program": "The DFT code and BoltzTraP2 26.3.1", "known_error": "In our tests on 28 metals, its plasma frequencies missed the measured ones by 13% in the median and were mostly too high, most of all in the magnets Fe and FeSn, at 1.7 and 2.6 times the measured."}, "notes": ["BoltzTraP2 interpolated the bands from 1797 irreducible k-points. The sums over the Fermi surface are at 300 K, without spin–orbit coupling. The plasma frequency is Drude's, unscreened. All electrons are taken to have one mean free path λ, which isn't calculated. Correlations that make electrons heavier are left out."], "caution": "The crystal's structure or ground state is in some doubt; see the notes after the results.", "structure": {"cell": {"a": 9.079, "b": 9.294, "c": 16.098}, "sites": [["La", "8f", 0.25, 0.25, 0.25], ["La", "8g", 0.2496, 0, 0], ["In", "8i", 0, 0, 0.1711], ["In", "16m", 0, 0.2432, 0.4143], ["Ga", "8i", 0, 0, 0.3332]], "relaxed_in": "r²SCAN", "starting_structure": "a calculated one from the Alexandria database"}, "values": {"plasma_frequency_eV": 3.45, "rms_fermi_velocity_1e5_m_per_s": 5.3, "resistivity_times_mean_free_path_1e-16_ohm_m2": 23.1, "lowest_plasma_frequency_eV": 2.86, "highest_plasma_frequency_eV": 3.82, "resistivity_times_mean_free_path_along_best_axis_1e-16_ohm_m2": 19.2, "resistivity_times_mean_free_path_along_worst_axis_1e-16_ohm_m2": 31.0}, "ground_state": {"method": "r²SCAN", "program": "dft", "energy_above_hull_meV_per_atom": 39, "magnetic_order": "none"}, "notes_on_the_results": {"notes": ["The plasma frequency is 3.82 eV along b, 3.59 along c and 2.86 along a, with a root mean square of 3.45. On their own k-mesh, these sums have 0.46 states per eV and atom at the Fermi level.", "The resistivity times λ is 19.2 × 10⁻¹⁶ Ω m² along b, 21.8 along c and 31.0 along a, with a harmonic mean of 23.1.", "The remaining notes are on the crystal's structure and ground state.", "The crystal's relaxation moved far from the starting structure."]}, "run_times": {"this_property": ["r²SCAN single point with band energies, 9 runs (12 atoms, 147 k-points): from 11 s (bands at 45 k-points) to 2.9 min (bands at 1,797 k-points) on 16 vCPUs, summing to 10 min.", "BoltzTraP2, band interpolation and Boltzmann transport, 5 runs (12 atoms, 7 bands): from 3 s (45 irreducible k-points) to 18 s (1,797 irreducible k-points) on 4 vCPUs (AMD EPYC), summing to 33 s.", "Together these used 2.7 vCPU-hours."]}}